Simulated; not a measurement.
{"film": "amorphous In–Ga–Zn oxide (In:Ga:Zn = 2:1:3)", "defect": "one H in an oxygen vacancy", "series": "Single H atoms in oxygen vacancies in amorphous In–Ga–Zn oxide (In:Ga:Zn = 2:1:3), from site to site", "method": "Plane-wave PAW DFT in our DFT code, at the one k-point (¼, ¼, ¼) and at the film's own fixed lattice. r²SCAN found the structures, with the middle of a smooth cutoff at 330 eV in the searches and then at 540 eV. HSE06, DD-PBE0 and HISS are single points at those structures, at 510 eV. DD-PBE0 has 1/ε∞ = 0.26 of exact exchange, by the film's calculated ε∞, and HISS is a double range-separated hybrid. An even number of electrons was relaxed without spin, and then tested for a lower magnetic state in r²SCAN, but in the hybrids only at saddles with a narrow gap. \"HSE06, relaxed\" is no single point, but has each structure converged again in HSE06. At each charge DFT relaxed starting structures about the site, and for a full shell that stayed there a learned potential proposed more. The lowest form at the site was taken, which needn't be the lowest in the cell. Where hops were searched, it then settled, step by step, into any lower minimum that it reaches with its electrons kept, either over less than 0.2 eV or, if that minimum is no hop away, by a way no higher than its lowest hop. Values are for the settled form unless they say otherwise. Only forms with the H on metal were searched, and a hydroxyl beside trapped electrons may lie lower. Further electrons count as the defect's if a metal within 4.2 Å of the H has a good share of them, so their trap may be a new bond beside it. Some starts at −1 moved metals or an O by 1 to 3 Å to make room for one, and how fast such a form arises is unknown. The learned potential followed up only the first round of those starts, and only where that gave a new or lower form. A formation energy has the Fermi level at the conduction edge, counts O from ½O₂ and H from ½H₂ at rest, and has Kumagai and Oba's correction for a charge's images. A level (q/q′) is the Fermi level at which those charges tie. Levels are counted from the same method's conduction edge in the perfect cell, with its atoms at rest, so a negative one is in the gap and a positive one in the band. That edge is at Γ, from a 2×2×2 mesh. Electrons that spread over more than a quarter of the atoms are the band's, and give no value. Atoms' shares and charges, lengths and harmonic wavenumbers are r²SCAN's. A free energy adds the ideal gas and three modes for each atom that comes or goes, and no other change in the film's vibrations or edges. To see whether the glass itself had relaxed, each full shell's form was undone, with any missing O put back in the best of up to 25 holes. A form one hop away wasn't, and may include such a gain. It's the end of one of the lowest few hops, and others may end lower. In, Ga and Zn count as bonded to O within 2.65, 2.35 and 2.5 Å, and to H within 2.45, 2.2 and 2.25. A bond to O is broken or made if it passes that by 0.15 Å on both sides. Coordinates are in Å from the O, the vacant site, the H or the middle of two H.", "film's_making": "The film is modelled by 7 cubic, periodic and stoichiometric cells of 162 atoms, with no surface and no hydrogen of their own. A learned potential cooled each from a melt, at 10 K/ps from 1,900 to 700 K, at no pressure. 3 more of this film's cells were dropped for beginning to crystallise. r²SCAN relaxed the cells to zero pressure, though a cube keeps a shear stress of about 1 GPa, and aged them: it put a vacancy (neutral, and +2) or a proton at each O, or a hydride beside each metal atom, relaxed, undid that and relaxed again, and kept any form that was over 0.04 eV lower with no O–O or metal–metal bond. A wider search can still find lower ones. A sputtered or ALD film isn't made so, and its structure may differ.", "known_errors": "At 34 sites r²SCAN's search was repeated with twice the effort and another seed. Of their 60 forms, 49 kept their energy within 0.05 eV. Seven came out lower, by up to 0.4 eV (about 30% of r²SCAN's gap), and four higher, by up to 0.75. Forms in five compositions were relaxed again in cells eight times as large, in r²SCAN at the lower cutoff and with no new search. Some bare vacancies then gave their electrons to the band, and fell by 0.4 to 1.5 eV (30% of r²SCAN's gap or more), so the small cell can hold forms that a film wouldn't. They were all three neutral ones whose filled level lay within 0.3 eV of the conduction edge, three of 13 from there to 0.7, and seven of nine at +1 within 0.6, but none of 13 deeper forms. With electrons kept at the defect, 39 levels moved by 0.05 eV (root mean square; 4% of that gap), and 81 formation energies by 0.06, but 20 others, in which more than five atoms move over 0.5 Å, by 0.18 (15%). At the same structures, 16 r²SCAN levels differed in VASP by 0.04 eV, and 40 formation energies by 0.07 (root mean squares; 3 and 5% of the gap). From each method's conduction edge, 29 levels lay on average 0.57 eV higher in r²SCAN than in the RPA with G₀W₀'s edge, and 0.40 higher in HSE06 (19 and 14% of G₀W₀'s gap). DD-PBE0's and HISS's differed from the RPA's by 2 and 5% of it (root mean squares), though their gaps are 17% wider. Those tests were made before starts that rearrange the film were added at −1. With about twice the starts, that form's energy then stayed within 0.05 eV at 11 of 16 sites, fell at two, by up to 0.7 eV (about half of r²SCAN's gap), and rose at three, by up to 0.5. In cells eight times as large, 20 forms with two electrons trapped beside one H were relaxed again too. Five of the nine whose filled level lay over r²SCAN's conduction edge or within 0.3 eV of it gave them to the band, but none of 11 deeper ones. With their electrons kept, their levels moved by 0.05 eV (root mean square; 3% of r²SCAN's gap). ", "lab_check": "We found no measured thermodynamic level or formation energy of this defect in an amorphous film, so those and their trends with composition are unchecked. In crystalline ZnO, r²SCAN makes H on an O site a shallow donor, as is observed. Five of hydrogen's harmonic wavenumbers in crystalline ZnO and In₂O₃ were 5.3% from measured ones in r²SCAN (root mean square, with the stretches' anharmonicity taken out), which just misses our bar of 5%. This defect's two were 8% low and 5% high. HSE06's gap of amorphous InGaZnO₄ is 21% under measured ones, and DD-PBE0's and HISS's are 8 to 9% over.", "cell": {"atoms": "In24 Ga12 Zn36 O90", "side_Å": 12.69, "film's_density_g/cm³": 6.06}, "site": "cell 3, site 135 (In4), an O that was chosen at random, apart from its cell's others", "that_O_in_the_perfect_film": {"its_metals_(and_how_many_O_each_has)": "In at 2.15 Å (6 O), In at 2.18 Å (6 O), In at 2.22 Å (6 O), In at 2.28 Å (5 O)", "Bader_charge_e": -1.3, "electron's_potential_energy_over_the_mean_at_O_eV": 0.36, "atoms_within_3.5_Å_xyz": "O 0.00 0.00 0.00; In 1.85 0.66 0.88; In -0.99 -1.69 0.96; In 0.12 -0.64 -2.12; In -0.92 2.09 -0.11; O -0.86 1.41 -2.08; O -0.06 -2.56 -0.90; O 0.48 2.33 1.45; O -2.82 -1.02 0.03; O 2.53 -1.41 0.87; Zn -0.35 1.18 2.78; O 2.08 2.06 -0.83; O -1.63 -0.33 2.60; O 1.31 0.15 3.00; O 2.25 -1.20 -2.06; Zn 1.91 -2.66 -0.54; Zn -3.16 0.43 1.39"}, "cell's_gap_eV": {"r²SCAN": 1.1, "HSE06": 2.27, "DD-PBE0": 3.06, "HISS": 3.16, "HSE06, relaxed": 2.33}, "calculated_static_permittivity_in_the_correction": 14.4, "charges": [{"charge": "+1", "starting_structures": "28", "hydrogen_is": "H on metal", "hydrogen": [{"nearest_O_Å": 2.523, "its_metals": "In at 1.97 Å (5 O), In at 2.04 Å (5 O)", "Bader_charge_e": -0.5}], "from_the_chosen_site_Å": 0.36, "film's_change": {"furthest_move": "In by 0.47 Å"}, "atoms_within_3.5_Å_xyz": "H 0.00 0.00 0.00; In 1.66 0.87 0.61; In -1.15 -1.50 0.77; O -0.21 -2.23 -1.16; In -0.01 -0.52 -2.56; O 0.18 2.48 1.03; O 2.38 -1.19 0.61; O -0.96 1.52 -2.13; Zn -0.55 1.42 2.50; O -1.79 -0.12 2.36; O 1.13 0.42 2.73; In -1.30 2.71 -0.41; O -2.93 -0.80 -0.20; Zn 1.77 -2.44 -0.80; O 1.94 2.26 -1.07; O 0.11 -2.58 2.00; O 2.11 -0.97 -2.33", "H's_wavenumbers_cm⁻¹": [1221, 810, 672], "formation_energy_eV": {"r²SCAN": 2.84, "HSE06": 2.83, "DD-PBE0": 3.19, "HISS": 3.48, "HSE06, relaxed": 2.86}, "of_which_the_images'_correction_in_r²SCAN_eV": 0.11, "to_add_for_a_free_energy_eV": {"for its O, against 0.2 bar of O₂": {"100 °C": -0.39}, "for its H, against 0.05 bar of H₂": {"100 °C": 0.28, "250 °C": 0.4}, "note": "Those two gases can't be in equilibrium together. In H₂, water sets a far lower potential for O, which wasn't calculated."}}, {"charge": "0", "starting_structures": "5, of which 3 gave electrons to the conduction band", "hydrogen_is": "H on metal", "hydrogen": [{"nearest_O_Å": 2.514, "its_metals": "In at 1.91 Å (5 O), In at 2.01 Å (5 O)", "Bader_charge_e": -0.48}], "trapped_electrons": {"of_the_highest_filled_level": "Zn with 3 O has 22% (and gains 0.36 e), Zn with 4 O has 14% (and gains 0.19 e), In with 4 O has 5% (and gains 0.20 e)", "closest_of_those_metals": "Zn–Zn at 2.78 Å, against 2.97 in the perfect film"}, "from_the_chosen_site_Å": 0.43, "film's_change": {"furthest_move": "O by 2.34 Å", "move_over_0.5_Å": "1 O, 1 Zn and 1 In", "bonds_broken": "3 Zn–O", "bonds_made": "3 Zn–O"}, "trapped_electrons'_Kohn–Sham_level_eV": {"r²SCAN": -0.48, "HSE06": -1.1, "DD-PBE0": -1.84, "HISS": -1.71, "HSE06, relaxed": -1.01}, "formation_energy_eV": {"r²SCAN": 5.44, "HSE06": 5.4, "DD-PBE0": 5.44, "HISS": 5.94, "HSE06, relaxed": 5.39}}, {"charge": "−1", "starting_structures": "112, of which 95 gave electrons to the conduction band, 1 went to another place or bonding and 3 trapped their charge elsewhere in the film", "hydrogen_is": "H on metal", "hydrogen": [{"nearest_O_Å": 2.495, "its_metals": "In at 1.92 Å (5 O), In at 2.02 Å (5 O)", "Bader_charge_e": -0.49}], "trapped_electrons": {"of_the_highest_filled_level": "Zn with 3 O has 17% (and gains 0.53 e), Zn with 3 O has 14% (and gains 0.39 e), In with 4 O has 6% (and gains 0.28 e)", "closest_of_those_metals": "Zn–Zn at 2.50 Å, against 2.97 in the perfect film"}, "from_the_chosen_site_Å": 0.46, "film's_change": {"furthest_move": "O by 2.43 Å", "move_over_0.5_Å": "1 O, 1 Zn and 1 In", "bonds_broken": "3 Zn–O", "bonds_made": "2 Zn–O"}, "atoms_within_3.5_Å_xyz": "H 0.00 0.00 0.00; In 1.59 0.95 0.50; In -1.19 -1.47 0.70; O -0.24 -2.14 -1.26; O 2.35 -1.12 0.53; O 0.01 2.52 0.91; In -0.05 -0.43 -2.67; O -0.92 1.49 -2.17; Zn -0.60 1.45 2.42; O 1.11 0.51 2.64; O -1.80 -0.13 2.31; O -2.94 -0.63 -0.26; Zn 1.72 -2.35 -0.89; In -1.64 2.66 -0.43; O 0.10 -2.57 1.91; O 1.90 2.35 -1.14; O 2.08 -0.89 -2.41", "H's_wavenumbers_cm⁻¹": [1346, 822, 703], "trapped_electrons'_Kohn–Sham_level_eV": {"r²SCAN": -0.25, "HSE06": -0.85, "DD-PBE0": -1.59, "HISS": -1.38, "HSE06, relaxed": -0.87}, "formation_energy_eV": {"r²SCAN": 5.4, "HSE06": 5.14, "DD-PBE0": 4.83, "HISS": 5.33, "HSE06, relaxed": 5.1}, "of_which_the_images'_correction_in_r²SCAN_eV": 0.06, "to_add_for_a_free_energy_eV": {"for its O, against 0.2 bar of O₂": {"100 °C": -0.39}, "for its H, against 0.05 bar of H₂": {"100 °C": 0.29}, "note": "Those two gases can't be in equilibrium together. In H₂, water sets a far lower potential for O, which wasn't calculated."}}], "level_(+1/−1)_from_the_conduction_edge_eV": {"r²SCAN": 1.28, "HSE06": 1.15, "DD-PBE0": 0.82, "HISS": 0.93, "HSE06, relaxed": 1.12}, "stable_charge_at_the_conduction_edge,_before_any_hop": {"r²SCAN": "+1", "HSE06": "+1", "DD-PBE0": "+1", "HISS": "+1", "HSE06, relaxed": "+1"}, "those_methods_agree_on_it": true, "formation_energy_of_this_site's_vacancy_with_no_H,_before_any_settling_elsewhere,_by_charge_eV": {"+2": {"r²SCAN": 2.41, "HSE06": 2.49, "DD-PBE0": 3.19, "HISS": 3.38, "HSE06, relaxed": 2.53}}, "energy_of_filling_it_from_H₂,_for_each_H,_with_electrons_at_the_conduction_edge_eV": {"from charge +2 to +1": {"r²SCAN": 0.43, "HSE06": 0.34, "DD-PBE0": 0.0, "HISS": 0.09, "HSE06, relaxed": 0.33}}, "repeats": [{"method": "Exact exchange with RPA correlation in our DFT code, on r²SCAN's orbitals, with a screening cutoff of 200 eV and at the same k-point and structures. The program warns of so coarse a mesh, but in one InGaZnO₄ cell a 2×2×2 one moved a level and two barriers by under 0.01 eV (about 1% of a barrier). The gap and the edge are G₀W₀'s, on r²SCAN, with a 2×2×2 mesh and a screening cutoff of 100 eV, and the images' correction is r²SCAN's.", "cell's_gap_eV": 2.7, "level_(+1/−1)_from_the_conduction_edge_eV": 0.86}], "notes": ["At charge 0, in r²SCAN, the highest filled level lies over the conduction edge or within 0.6 eV of it, so in a larger cell the band may take its electrons.", "At charge −1, in r²SCAN, the highest filled level lies over the conduction edge or within 0.3 eV of it, so in a larger cell the band may take its electrons.", "At charge −1, a start whose charge was trapped further off, and so doesn't count as this defect's, lay 0.1 eV lower in the search.", "At charge −1, the film doesn't go back once the defect is undone, but in r²SCAN stays 0.09 eV over where it began."], "note_on_the_runs": "A run of rough relaxations has up to four, with the time of all and the steps of the longest.", "run_times": ["rough r²SCAN relaxations of a search, in our DFT code, 59 runs (162 atoms): 70 to 1,934 s each on 4 vCPUs (AMD EPYC, AMD EPYC 9755, Intel Xeon).", "relaxations with a learned potential, and not DFT (162 atoms): 5 s on one shared H100.", "r²SCAN relaxation and single point, in our DFT code, 5 runs (162 atoms): 151 to 595 s each on 8 vCPUs (AMD EPYC, AMD EPYC 9755).", "single points in HSE06, DD-PBE0, HISS, with the search for lower states, in our DFT code, 4 runs (162 atoms): 61 to 169 s each on one H100.", "HSE06 relaxation and single point, in our DFT code, 4 runs (162 atoms): 27 to 75 s each on one H100.", "r²SCAN force constants by finite differences, in our DFT code, 3 runs (162 atoms): 270 to 454 s each on 8 vCPUs (AMD EPYC 9755, Intel Xeon).", "the molecule O₂ in each method, in our DFT code (2 atoms): 46 s on one H200.", "the molecule H₂ in each method, in our DFT code (2 atoms): 46 s on one H200.", "single point with r²SCAN, then GW, in our DFT code (162 atoms): 39 s on one H100.", "single point with r²SCAN, then the RPA, in our DFT code, 2 runs (162 atoms): 86 s each on one H100.", "single points in r²SCAN, HSE06, DD-PBE0, HISS, with the search for lower states, in our DFT code (162 atoms): 111 s on one H100.", "single points in HSE06, with the search for lower states, in our DFT code (162 atoms): 37 s on one H100."]}